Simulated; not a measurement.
{"formula": "Rb2TlBiO4", "space_group": "I-4", "property": "band gap", "method": {"name": "HSE06, without phonons or spin–orbit coupling, but for the values that name the coupling", "program": "dft", "known_error": "In our tests on 56 compounds of Tl, Pb or Bi, HSE06 without spin–orbit coupling missed the measured gap by 0.5 eV on average, and was usually too wide."}, "notes": ["The change that spin–orbit coupling makes to the gap is from HSE06 made self-consistent with it.", "In our tests on 16 gaps under 4 eV, HSE06 with the coupling was 0.2 eV narrower than measured on average, and it can be 1 eV narrower in an ionic crystal.", "Coordinates of k are in the reciprocal axes of the conventional cell."], "structure": {"cell": {"a": 6.407, "c": 8.413}, "sites": [["Rb", "2a", 0, 0, 0], ["Rb", "2c", 0, 0.5, 0.25], ["Tl", "2b", 0, 0, 0.5], ["Bi", "2d", 0, 0.5, 0.75], ["O", "8g", 0.1649, 0.2491, 0.6218]], "relaxed_in": "r²SCAN", "starting_structure": "a calculated one from the Alexandria database"}, "values": {"band_gap_eV": 1.87, "gap_type": "indirect", "valence_top_at": "zone-boundary point k = (0, 0, 1)", "conduction_bottom_at": "zone-boundary point k = (0.5, 0.5, 0.5)", "least_direct_gap_eV": 2.37, "least_direct_gap_at": "zone-boundary point k = (0, 0, 1)", "band_gap_with_spin_orbit_eV": 1.59, "least_direct_gap_with_spin_orbit_eV": 2.07}, "ground_state": {"method": "r²SCAN", "program": "dft", "energy_above_hull_meV_per_atom": 99, "band_gap_eV": 1.22, "band_gap_with_spin_orbit_eV": 1.01, "magnetic_order": "none"}, "run_times": {"this_property": ["HSE06 single point with band energies, 3 runs (8 atoms): from 7 s (3×3×3 k-mesh, bands at 2 k-points) to 21 s (108 k-points, bands at 3 k-points) on 16 vCPUs, summing to 38 s.", "HSE06+SOC single point with band energies (8 atoms, 3×3×3 k-mesh, bands at 2 k-points): 37 s on 16 vCPUs (AMD EPYC).", "Together these used 20 vCPU-minutes."]}}